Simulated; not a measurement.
{"formula": "Co2FeGa", "space_group": "Fm-3m", "property": "vacancy", "of": {"defect": "Fe vacancy", "ends_as": "Co on Fe's site beside a vacancy of Co", "charge": 0}, "method": {"name": "r²SCAN supercell, relaxed in a fixed cell", "program": "dft", "known_error": "In 25 pure metals the vacancy's energy was 0.3 eV from the measured one on average and up to 1.1 eV off; no alloy or metallic compound was checked, and of magnetic compounds only two oxides, whose O vacancies were 0.3 and 0.9 eV too high."}, "notes": ["It is in a ferromagnetic supercell of 64 atoms that repeats every 9.8 Å.", "In the compound the chemical potential of Fe is at most its element's, and wherever it is lower, the vacancy costs less by as much.", "The remaining notes are on the crystal's structure and ground state.", "r²SCAN can give a metal moments that are too large, or that the real one lacks, and can choose the wrong order."], "structure": {"cell": {"a": 5.671}, "sites": [["Co", "8c", 0.25, 0.25, 0.25], ["Fe", "4a", 0, 0, 0], ["Ga", "4b", 0.5, 0.5, 0.5]], "relaxed_in": "r²SCAN", "starting_structure": "a measured one from the Crystallography Open Database"}, "values": {"formation_energy_with_its_atom_put_in_its_element_eV": 1.75, "the_same_with_no_atom_moved_eV": 3.16, "element_as": "ferromagnetic bcc Fe (space group Im-3m)", "change_of_net_moment_muB": 0.0}, "ground_state": {"method": "r²SCAN", "program": "dft", "energy_above_hull_meV_per_atom": 0, "magnetic_order": "ferromagnetic"}, "notes_on_the_results": {"notes": ["Relaxing moves the nearest atoms: 8 Co by up to 2.44 Å inwards; 6 Ga by 0.01 Å inwards on average. One Co atom moves into the empty site and leaves its own, so the defect is an antisite beside a vacancy of Co. The distances that shorten by 0.4 Å or more, to under 3.6 Å, are 3 Co–Co from 4.01 to 2.43 Å, 1 Co–Co from 4.91 to 2.47 Å and 3 Co–Ga from 4.70 to 2.87 Å.", "A learned potential (PET-OMat) gave DFT its first guess. It also pushed the atoms around this vacancy to look for other minima, and the lowest that it reached in that way led DFT to the form that counts. Such a search can miss a still lower one. Also relaxed: the same site from its first guess, 1.40 eV higher (its largest move is Ga's 0.02 Å)."]}, "run_times": {"this_property": ["The learned potential PET-OMat, relaxations of a supercell with a vacancy (63 atoms, 1 defect position): 24 s on 16 vCPUs (Intel Xeon).", "r²SCAN relaxation in a fixed cell, 3 runs (3×3×3 k-mesh, spin-polarised): from 37 s (63 atoms, 4 steps) to 2.1 min (63 atoms, 5 steps) on 16 vCPUs (AMD EPYC), summing to 4.3 min.", "r²SCAN single point, 2 runs (4 atoms, spin-polarised): 5 s (432 k-points) and 10 s (3,456 k-points) on 4 vCPUs (AMD EPYC).", "r²SCAN single point, 2 runs (63 atoms, spin-polarised): 94 s (3×3×3 k-mesh) and 6.4 min (6×6×6 k-mesh) on 16 vCPUs (AMD EPYC).", "Together these used 3.4 vCPU-hours.", "Its runs, timed or not, include those on the perfect crystal, but not any shared ones behind its element's energy."]}}